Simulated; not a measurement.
{"material": "amorphous Al₀.₅Pr₀.₅O₁.₂₉N₀.₁₄ on 4H-SiC", "family": "amorphous insulators on GaN and silicon carbide", "design": {"channel": "4H-SiC", "host": "Al", "guest": "Pr", "share": 0.5, "nitrogen": 0.1}, "what": "one cell of amorphous Al₀.₅Pr₀.₅O₁.₂₉N₀.₁₄", "formula": "Al22Pr22N6O57", "method": "Quenched from the melt with the learned potential PET-MAD, which also gave the vibrations, and relaxed with its cell in r²SCAN (our DFT code). The gap with vibrations is from one snapshot, so its difference from the gap at rest is noisy. A gap is at Γ. It passes over one filled level for every 20 anions, and up to as many empty ones that are spread over fewer than ten atoms. The optical permittivity is from r²SCAN in VASP.", "check_against_measurements": {"summary": "Barriers for holes were compared with 18 photoemission values from three groups, mostly of simple oxides on GaN. A change of insulator within one group's values was 0.63 eV off, against 1.03 eV for predicting no change, but among the metal oxides alone it was hardly better than predicting no change. Barriers for electrons failed the same check (1.6 eV off, no better than no change), and oxynitrides, the interface's own dipole and the other properties are unchecked.", "properties": {"barrier for holes": {"bar": "missed, with an error in a change of 0.63 eV, where 0.5 was allowed and predicting no change gives 1.03", "least_change_taken_as_resolved": "0.65 eV"}}, "failed": {"barrier for electrons": "an error in a change of 1.63 eV, against a bar of 0.50 and 1.60 for predicting no change"}}, "known_limit": "Against 12 measured cases on GaN and SiC, ten of this method's conduction edges were within about 0.8 eV, as often high as low. MgO's was about 3 eV too low, and that of an oxide of Al and Ti 1.5 eV too high. So a change in the barrier for electrons between insulators was no better than predicting none. Where our DFT code holds a lanthanide's 4f shell in the core, it uses pslibrary's PAW files with an added f projector. That projector was set by agreement with VASP, so a repeat in VASP isn't wholly independent.", "caveats": ["The learned potential treated Pr as La. DFT has Pr with its 4f shell in the core, so the edges leave out any 4f levels.", "By our own rule, a cell is partly crystallised if its cations' strongest Bragg peak is over half a perfect crystal's. Glassy ones have 0.15 to 0.4 of it, and some lie between.", "The hybrid's gaps of these glasses can miss those of real films by about 2 eV either way. Silica's is 9.9 eV against a measured 8.9 (Afanas'ev and Stesmans, 2000), and MgO's barriers on GaN are 2.3 eV for holes and 0.1 for electrons, against a measured 1.2 and 2.8 (Supardan and colleagues, 2019)."], "quench_ps": 13.8, "partly_crystallised": false, "density_g_cm3": 5.032, "optical_permittivity_zz": 3.659, "gap_ev": {"r2scan": 3.47, "hse06": 4.287, "dielectric_dependent_pbe0": 5.202, "dielectric_dependent_pbe0_with_vibrations": 5.026}, "cations": {"Al": {"anions_around": 4.318, "median_bond_angstrom": 1.81}, "Pr": {"anions_around": 6.682, "median_bond_angstrom": 2.465}}, "largest_force_left_ev_angstrom": 0.056, "structure_from_learned_potential": {"lattice_angstrom": [[11.714, 0.0, 0.0], [0.0, 11.714, 0.0], [0.0, 0.0, 11.714]], "sites_fractional": [["O", 0.5118, 0.2661, 0.4791], ["Pr", 0.2588, 0.9895, 0.8615], ["O", 0.4888, 0.9705, 0.2611], ["O", 0.6034, 0.12, 0.9919], ["N", 0.7986, 0.25, 0.1134], ["O", 0.9169, 0.8518, 0.8203], ["Al", 0.7008, 0.4571, 0.3078], ["Al", 0.3121, 0.4457, 0.9101], ["Pr", 0.9523, 0.4276, 0.4295], ["Al", 0.1425, 0.851, 0.2622], ["Al", 0.0849, 0.2433, 0.6425], ["Al", 0.1216, 0.6955, 0.5085], ["Al", 0.3456, 0.68, 0.3166], ["N", 0.1855, 0.0062, 0.2783], ["O", 0.3834, 0.018, 0.0192], ["O", 0.4523, 0.4787, 0.949], ["Al", 0.6009, 0.3307, 0.5867], ["O", 0.776, 0.3373, 0.3503], ["O", 0.606, 0.1844, 0.2925], ["Pr", 0.985, 0.0888, 0.161], ["O", 0.5508, 0.4422, 0.3275], ["O", 0.6368, 0.7558, 0.2018], ["Pr", 0.8561, 0.3448, 0.7438], ["Al", 0.9474, 0.5954, 0.6881], ["O", 0.3491, 0.8118, 0.8068], ["O", 0.1024, 0.9586, 0.7165], ["O", 0.1741, 0.1613, 0.554], ["Pr", 0.6034, 0.1048, 0.7764], ["N", 0.3869, 0.267, 0.2325], ["Pr", 0.1398, 0.5325, 0.199], ["Pr", 0.6213, 0.8114, 0.3966], ["Al", 0.4951, 0.5122, 0.4583], ["O", 0.6602, 0.6222, 0.9425], ["Pr", 0.4194, 0.2107, 0.0471], ["O", 0.4616, 0.6565, 0.4206], ["O", 0.0747, 0.0252, 0.9706], ["O", 0.8356, 0.0244, 0.0154], ["O", 0.8459, 0.1113, 0.311], ["Al", 0.223, 0.4908, 0.4622], ["O", 0.8592, 0.5228, 0.5863], ["Pr", 0.8397, 0.6806, 0.2279], ["N", 0.1262, 0.548, 0.5699], ["Pr", 0.3567, 0.2349, 0.6243], ["Pr", 0.1653, 0.9685, 0.5211], ["O", 0.7786, 0.1959, 0.8591], ["O", 0.5303, 0.6865, 0.7536], ["Pr", 0.7357, 0.8083, 0.7374], ["O", 0.1268, 0.781, 0.8779], ["Al", 0.8316, 0.3999, 0.0821], ["O", 0.9694, 0.9878, 0.4819], ["O", 0.12, 0.2347, 0.1441], ["Al", 0.7547, 0.216, 0.2586], ["O", 0.7624, 0.006, 0.6947], ["O", 0.526, 0.3076, 0.7189], ["Pr", 0.5838, 0.5031, 0.8069], ["N", 0.6031, 0.4878, 0.5719], ["O", 0.2825, 0.5285, 0.7816], ["O", 0.9822, 0.8904, 0.2288], ["O", 0.7234, 0.2526, 0.6187], ["O", 0.6952, 0.7234, 0.5665], ["O", 0.7365, 0.4916, 0.1667], ["Al", 0.9455, 0.884, 0.3782], ["O", 0.9832, 0.5776, 0.3113], ["O", 0.6264, 0.0058, 0.4611], ["O", 0.3621, 0.459, 0.5064], ["O", 0.8822, 0.6739, 0.0294], ["O", 0.9776, 0.4318, 0.1024], ["Al", 0.7256, 0.5808, 0.5373], ["Pr", 0.9896, 0.8376, 0.0153], ["Al", 0.4895, 0.7919, 0.8532], ["Pr", 0.5391, 0.5968, 0.1122], ["O", 0.0203, 0.4895, 0.7722], ["O", 0.7422, 0.5754, 0.3862], ["Al", 0.1559, 0.4813, 0.7066], ["Pr", 0.3572, 0.6727, 0.6493], ["O", 0.2871, 0.2981, 0.9217], ["Al", 0.0507, 0.8212, 0.7533], ["O", 0.0205, 0.2268, 0.7816], ["Al", 0.5021, 0.2956, 0.3273], ["O", 0.4694, 0.7609, 0.9993], ["O", 0.1926, 0.3404, 0.6797], ["O", 0.8139, 0.8205, 0.3744], ["Al", 0.5281, 0.0724, 0.373], ["Pr", 0.2737, 0.6977, 1.0], ["O", 0.8076, 0.4412, 0.9352], ["Al", 0.8069, 0.5943, 0.9295], ["O", 0.2258, 0.7835, 0.5777], ["N", 0.3506, 0.6176, 0.177], ["Pr", 0.8056, 0.0987, 0.5094], ["O", 0.9601, 0.2789, 0.5694], ["O", 0.1393, 0.7545, 0.1414], ["O", 0.2238, 0.6243, 0.3893], ["O", 0.3935, 0.0894, 0.7449], ["Pr", 0.2207, 0.2113, 0.3157], ["O", 0.1512, 0.3991, 0.3685], ["O", 0.8295, 0.6232, 0.7824], ["O", 0.5883, 0.9041, 0.8513], ["Al", 0.7515, 0.1524, 0.0033], ["Pr", 0.5596, 0.927, 0.0721], ["Al", 0.3388, 0.9702, 0.3024], ["O", 0.074, 0.7996, 0.4027], ["O", 0.3794, 0.066, 0.4198], ["O", 0.3037, 0.8248, 0.3179], ["Pr", 0.0892, 0.3236, 0.976], ["O", 0.0091, 0.7271, 0.6408], ["O", 0.2018, 0.4986, 0.9997], ["Pr", 0.9282, 0.0519, 0.8239]]}, "structure_after_r2scan": {"lattice_angstrom": [[11.579, -0.057, 0.153], [-0.057, 11.972, -0.04], [0.153, -0.04, 11.166]], "sites_fractional": [["O", 0.4785, 0.2803, 0.5013], ["Pr", 0.2633, 0.9747, 0.8689], ["O", 0.5187, 0.9521, 0.2814], ["O", 0.5944, 0.0857, 0.9664], ["N", 0.6838, 0.2624, 0.0923], ["O", 0.9412, 0.8639, 0.81], ["Al", 0.6975, 0.4497, 0.301], ["Al", 0.3168, 0.4348, 0.9303], ["Pr", 0.9457, 0.4165, 0.4102], ["Al", 0.1531, 0.8585, 0.2475], ["Al", 0.0883, 0.2516, 0.6286], ["Al", 0.1157, 0.7054, 0.5107], ["Al", 0.3452, 0.693, 0.3308], ["N", 0.182, 0.0106, 0.2673], ["O", 0.3943, 0.0257, 0.1053], ["O", 0.4497, 0.4885, 0.9689], ["Al", 0.5954, 0.3286, 0.5919], ["O", 0.7713, 0.3275, 0.3311], ["O", 0.5744, 0.1879, 0.3084], ["Pr", 0.9867, 0.0739, 0.1724], ["O", 0.5468, 0.4472, 0.3375], ["O", 0.6565, 0.7526, 0.2073], ["Pr", 0.858, 0.3419, 0.7552], ["Al", 0.9631, 0.5964, 0.683], ["O", 0.3702, 0.8127, 0.8317], ["O", 0.1209, 0.9749, 0.7174], ["O", 0.1924, 0.1691, 0.5555], ["Pr", 0.6119, 0.0802, 0.7472], ["N", 0.3669, 0.302, 0.2335], ["Pr", 0.2046, 0.4874, 0.2273], ["Pr", 0.6261, 0.8166, 0.403], ["Al", 0.4987, 0.5284, 0.4769], ["O", 0.6475, 0.6661, 0.922], ["Pr", 0.4539, 0.2134, 0.058], ["O", 0.4699, 0.6694, 0.4253], ["O", 0.0807, 0.0358, 0.9788], ["O", 0.8341, 0.0429, 0.0198], ["O", 0.8065, 0.1063, 0.28], ["Al", 0.2187, 0.4921, 0.5105], ["O", 0.8733, 0.5116, 0.5863], ["Pr", 0.8583, 0.6711, 0.2341], ["N", 0.1239, 0.5773, 0.6106], ["Pr", 0.3508, 0.249, 0.6834], ["Pr", 0.1863, 0.9801, 0.5005], ["O", 0.7704, 0.1847, 0.8414], ["O", 0.51, 0.6706, 0.7404], ["Pr", 0.7719, 0.8148, 0.7083], ["O", 0.1433, 0.7669, 0.8462], ["Al", 0.7701, 0.3854, 0.0437], ["O", 0.9848, 0.0055, 0.4463], ["O", 0.0809, 0.2513, 0.1861], ["Al", 0.7161, 0.2144, 0.2433], ["O", 0.7962, 0.0074, 0.672], ["O", 0.5318, 0.3111, 0.7394], ["Pr", 0.5748, 0.504, 0.7998], ["N", 0.6147, 0.4806, 0.5758], ["O", 0.2762, 0.5276, 0.8113], ["O", 0.9815, 0.8742, 0.2126], ["O", 0.7168, 0.2474, 0.6078], ["O", 0.6987, 0.7068, 0.5596], ["O", 0.7304, 0.4931, 0.1534], ["Al", 0.9542, 0.8806, 0.3738], ["O", 0.0088, 0.5461, 0.273], ["O", 0.6133, 0.0167, 0.4985], ["O", 0.3653, 0.4948, 0.5478], ["O", 0.8763, 0.6737, 0.027], ["O", 0.9029, 0.3318, 0.9938], ["Al", 0.7393, 0.5698, 0.5393], ["Pr", 0.0024, 0.8235, 0.9976], ["Al", 0.5238, 0.7698, 0.8586], ["Pr", 0.5463, 0.6079, 0.1199], ["O", 0.0062, 0.4859, 0.7941], ["O", 0.7689, 0.5522, 0.3821], ["Al", 0.1466, 0.4876, 0.7391], ["Pr", 0.3279, 0.6825, 0.6746], ["O", 0.3107, 0.2897, 0.9078], ["Al", 0.0735, 0.8298, 0.7216], ["O", 0.0336, 0.2301, 0.7782], ["Al", 0.4794, 0.3062, 0.343], ["O", 0.4758, 0.768, 0.017], ["O", 0.1837, 0.366, 0.6597], ["O", 0.8235, 0.8164, 0.386], ["Al", 0.523, 0.0651, 0.3878], ["Pr", 0.2874, 0.6865, 0.9941], ["O", 0.7466, 0.4651, 0.9091], ["Al", 0.7897, 0.613, 0.9189], ["O", 0.1988, 0.8058, 0.596], ["N", 0.3522, 0.6185, 0.1897], ["Pr", 0.8144, 0.1107, 0.4947], ["O", 0.959, 0.2667, 0.5545], ["O", 0.1704, 0.7939, 0.1056], ["O", 0.228, 0.6263, 0.4156], ["O", 0.3947, 0.0797, 0.7596], ["Pr", 0.217, 0.2082, 0.3318], ["O", 0.1565, 0.3944, 0.4132], ["O", 0.8429, 0.6406, 0.7757], ["O", 0.614, 0.8861, 0.8258], ["Al", 0.7323, 0.1486, 0.9899], ["Pr", 0.5809, 0.9196, 0.0822], ["Al", 0.3479, 0.9797, 0.2564], ["O", 0.0815, 0.7985, 0.3892], ["O", 0.3697, 0.0674, 0.3949], ["O", 0.3066, 0.8361, 0.3111], ["Pr", 0.0901, 0.2966, 0.9846], ["O", 0.9885, 0.7407, 0.6173], ["O", 0.1953, 0.4647, 0.0219], ["Pr", 0.9386, 0.0575, 0.8234]]}, "run_times": ["r²SCAN and HSE06 on the channel's crystal in our DFT code (8 atoms): 8 s on 16 vCPUs (Intel Xeon).", "melt, quench and vibrations of the glass with PET-MAD, 6 runs (107 atoms): 2,392 to 2,461 s each on 4 vCPUs (AMD EPYC).", "r²SCAN relaxation of the glass in our DFT code, 6 runs (107 atoms): 194 to 484 s each on 16 vCPUs (AMD EPYC, Intel Xeon).", "levels of the glass in our DFT code, once with HSE06 and twice with dielectric-dependent PBE0, 6 runs (107 atoms): 194 to 352 s each on 16 vCPUs (AMD EPYC).", "melt and quench of the insulator on the channel with PET-MAD, 10 runs (281 atoms): 1,288 to 14,490 s each on 16 vCPUs (AMD EPYC).", "r²SCAN relaxation of the stack in our DFT code, 10 runs (377 atoms): 204 to 873 s each on 16 vCPUs (AMD EPYC, Intel Xeon)."]}